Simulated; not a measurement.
{"formula": "MgGaAlGe", "space_group": "R3m", "property": "band gap", "method": {"name": "HSE06, without phonons or spin–orbit coupling", "program": "dft", "known_error": "In our tests HSE06 closed several narrow gaps, of up to 0.3 eV, and an optical one of 0.75 eV. A zero can also be false where the real crystal has a lower symmetry."}, "values": {"band_gap_eV": 0.0}, "structure": {"cell": {"a": 3.997, "c": 17.772}, "sites": [["Mg", "3a", 0, 0, 0], ["Ga", "3a", 0, 0, 0.4273], ["Al", "3a", 0, 0, 0.8357], ["Ge", "3a", 0, 0, 0.569]], "relaxed_in": "r²SCAN", "starting_structure": "a calculated one from the Alexandria database"}, "ground_state": {"method": "r²SCAN", "program": "dft", "energy_above_hull_meV_per_atom": 113, "band_gap_eV": 0.0, "magnetic_order": "none"}, "run_times": {"this_property": ["HSE06 single point with band energies (4 atoms, 196 k-points, bands at 7 k-points): 11 s on 16 vCPUs (AMD EPYC)."]}}